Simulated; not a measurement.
{"formula": "Ca2IrO4", "space_group": "Cmmm", "property": "Raman spectrum", "method": {"name": "harmonic modes at Γ, from force constants by displacements in r²SCAN", "program": "The DFT code, with our own scripts for the modes and their symmetries", "known_error": "In our tests on 8 metals, half of 23 measured Raman lines were met within 2.1%, but three were 13 to 15% off; none of those crystals had an imaginary mode at Γ."}, "notes": ["Only a few kinds of bond are examined in naming a mode's motion, so it may also stretch others.", "The lines' areas aren't calculated.", "The magnetic order has less symmetry than the atoms, and the modes are averaged over its domains, so any splitting that it causes is left out.", "Scattering by magnons is left out.", "A negative frequency is an imaginary one.", "The k-points can move a metal's low modes far: in our tests a denser mesh raised one by half in one metal, and made a large imaginary one real in another.", "Wavevectors q are in the reciprocal axes of the conventional cell. After ≡ comes the shortest equivalent one.", "The values leave out spin–orbit coupling.", "The remaining notes are on the crystal's structure and ground state.", "Without a U, r²SCAN can turn an insulating oxide or halide with moments into a metal.", "The magnetic orders were compared without spin–orbit coupling, which is strong on Ir, and can change which is lowest.", "r²SCAN can give a metal moments that are too large, or that the real one lacks, and can choose the wrong order."], "caution": "Some of these results are doubtful; see the notes after them.", "structure": {"cell": {"a": 6.773, "b": 9.112, "c": 3.244}, "sites": [["Ca", "4e", 0.25, 0.25, 0], ["Ir", "2c", 0.5, 0, 0.5], ["O", "4g", 0.3169, 0, 0], ["O", "4j", 0, 0.2758, 0.5]], "relaxed_in": "r²SCAN", "starting_structure": "a calculated one from the Open Quantum Materials Database"}, "values": {"lines_allowed_by_symmetry": 6, "strongest_line_cm-1": null, "strongest_line_percent_of_area": null, "strongest_line_efficiency_1e-9_per_cm_per_sr": null, "total_efficiency_1e-9_per_cm_per_sr": null, "lines": [{"frequency_cm-1": -582, "symmetry": "B2g", "kinetic_energy_and_motion": "O 100%; stretches Ir–O"}, {"frequency_cm-1": 356, "symmetry": "B3g", "kinetic_energy_and_motion": "O 100%"}, {"frequency_cm-1": 370, "symmetry": "B1g", "kinetic_energy_and_motion": "O 100%"}, {"frequency_cm-1": 489, "symmetry": "B1g", "kinetic_energy_and_motion": "O 100%"}, {"frequency_cm-1": 499, "symmetry": "Ag", "kinetic_energy_and_motion": "O 100%; stretches Ir–O"}, {"frequency_cm-1": 575, "symmetry": "Ag", "kinetic_energy_and_motion": "O 100%; stretches Ir–O"}], "optical_modes_by_where_symmetry_allows_them": {"Raman": "2Ag + 2B1g + B2g + B3g", "infrared": "3B1u + 4B2u + 4B3u", "neither Raman nor infrared": "Au"}}, "ground_state": {"method": "r²SCAN", "program": "dft", "energy_above_hull_meV_per_atom": 37, "magnetic_order": "antiferromagnetic", "kind_of_order_is_decided_in_this_method": false}, "notes_on_the_results": {"notes": ["In frozen waves, with the same functional and other k-points, the mode nearest to the one at 582i cm⁻¹ lies at 410i, so that frequency is doubtful.", "In r²SCAN the crystal has no gap, so any laser would be in resonance.", "Unless it comes from the unevenness of this run's forces, an imaginary frequency means that in r²SCAN the crystal would distort along that vibration. Moving the atoms along the vibration at 582i cm⁻¹ would lower the space group to C2/m.", "The forces are far from proportional to the displacements, so these frequencies are rough.", "Its harmonic spectrum, by frozen waves, has a mode of 601i cm⁻¹ at the zone-boundary point q = (1, 0, 0) ≡ (0, 1, 0), so the crystal may distort at 0 K, and all of this is for the undistorted structure. r²SCAN can invent an imaginary mode in a magnetic metal: in our test it gave a stable ferromagnet (hcp Co) a large one, in two programs.", "The remaining notes are on the crystal's structure and ground state.", "The magnetic order is undecided, since the lowest states are too close to rank with confidence.", "Spin–orbit coupling takes the ground state's density of states at the Fermi level from 0.12 to 0.22 per eV per atom."]}, "run_times": {"this_property": ["r²SCAN finite-difference Γ-point phonons with their ground state (14 atoms, 432 k-points, spin-polarised): 57 min on 16 vCPUs (AMD EPYC)."]}}